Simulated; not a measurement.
{"series": "TiCl3* → TiCl2* + Cl* on C54-TiSi₂(111)", "what_changes": "the layer that covers the face", "about": "These values are gathered from the members' own records, and the series may have further members that aren't given here. A pair of members is compared in the methods that have both. The methods disagree on it if two put it in opposite orders, each by more than any stated margin, and it's otherwise too close to tell if one is within that margin. Signs are counted likewise. A percentage is null where the mean size is within the margin. Agreement between methods doesn't show that they're right.", "quantities": [{"quantity": "the top above the reactants, in eV", "methods_and_checks": ["Plane-wave PAW DFT. rev-vdW-DF2 made the structures and vibrations, from starts that learned potentials proposed, and r²SCAN+rVV10, optB88-vdW and RPBE are single points on those structures. optB88-vdW is close kin to rev-vdW-DF2, so their agreement shows little. RPBE has no dispersion, so it binds large fragments too weakly, to the slab and to each other. A star marks what is adsorbed. Energies are electronic, with no zero-point energy unless they say so. PET-MAD ran with D3 dispersion. A covered cell keeps its whole layer, and no barrier to getting through that is counted. Against 15 barriers of small molecules on Ru, Rh, Ir and NiAl, derived from measurements (three are those of functionals that match molecular beams, one of them RPBE), the mean absolute error was 0.41 eV (46% of the mean size) in rev-vdW-DF2, 0.50 (55%) in r²SCAN+rVV10, 0.35 (39%) in optB88-vdW and 0.16 (18%) in RPBE. On average rev-vdW-DF2 put the 7 from the gas 0.56 eV (77%) too low, the 5 splittings on the surface 0.29 eV (31%) too low and the 3 recombinations 0.28 eV (22%) too high. In rev-vdW-DF2, 29 differences between them of over 0.2 eV (0.87 on average) were 58% off, and 86% had the right sign. So rev-vdW-DF2 missed our pass mark (0.2 eV and 25%, with differences under 50% off and 85% right in sign). RPBE met it. Trends between faces are barely tested. No measured case had a halogen, a precursor or a large ligand, or was on Mo or a silicide. That check is of clean faces. Among spectators only two values were checked, water's binding among O on Ru and CO's barrier to burning among O on Rh (with 0.44 of a layer, against the measured 0.5), and the mean absolute error was 0.18 eV (20% of the mean size) in rev-vdW-DF2, 0.33 (37%) in r²SCAN+rVV10, 0.18 (21%) in optB88-vdW and 0.27 (30%) in RPBE. These are too few for a pass."], "members": [{"member": "none", "note": "The saddle's mode hardly changes the reacting Ti–Cl distance, so it's mainly another motion, such as a turn, a slide or an approach to the slab.", "rev-vdW-DF2": 0.23, "r²SCAN+rVV10": 0.26, "optB88-vdW": 0.32, "RPBE": 0.42}, {"member": "Si*, 18 in the cell, or 13.2 a nm²", "note": "Its own record lists doubts.", "rev-vdW-DF2": 0.74, "r²SCAN+rVV10": 0.92, "optB88-vdW": 0.68, "RPBE": 1.19}], "agreement": {"margin": 0.05, "all methods but RPBE": {"on_each_member's_sign": {"agree": 2, "disagree": 0}, "on_each_pair's_order": {"agree": 1, "disagree": 0}}, "all methods": {"on_each_member's_sign": {"agree": 2, "disagree": 0}, "on_each_pair's_order": {"agree": 1, "disagree": 0}}, "r²SCAN+rVV10 against rev-vdW-DF2": {"on_each_member's_sign": {"agree": 2, "disagree": 0}, "on_each_pair's_order": {"agree": 1, "disagree": 0}, "mean_difference": 0.105, "mean_absolute_difference_as_percent_of_the_mean_size": 21.6, "mean_absolute_difference_in_changes_between_members_as_percent_of_their_mean_size": 29.4}, "optB88-vdW against rev-vdW-DF2": {"on_each_member's_sign": {"agree": 2, "disagree": 0}, "on_each_pair's_order": {"agree": 1, "disagree": 0}, "mean_difference": 0.015, "mean_absolute_difference_as_percent_of_the_mean_size": 15.5, "mean_absolute_difference_in_changes_between_members_as_percent_of_their_mean_size": 29.4}, "RPBE against rev-vdW-DF2": {"on_each_member's_sign": {"agree": 2, "disagree": 0}, "on_each_pair's_order": {"agree": 1, "disagree": 0}, "mean_difference": 0.32, "mean_absolute_difference_as_percent_of_the_mean_size": 66.0, "mean_absolute_difference_in_changes_between_members_as_percent_of_their_mean_size": 51.0}}}]}